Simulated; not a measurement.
{"formula": "CsRb2Au3", "space_group": "P4/mmm", "property": "Bader charges", "method": {"name": "r²SCAN, with Bader's analysis of the density", "program": "our DFT code", "known_error": "In our tests on over 100 crystals, our DFT code's and VASP's mean charges of an element differed by 0.01 e in the median, and by about 0.3 e at most, in perchlorates, where our DFT code's match a calculation with all the electrons."}, "notes": ["A Bader charge is not an oxidation state: in a salt it's usually smaller, and in an alloy it also counts how the atoms share the space.", "Our own script averages the atoms' charges, and gives any maximum of the density on a bond between two like atoms of a non-metal or metalloid to those atoms.", "The values leave out spin–orbit coupling.", "The remaining notes are on the crystal's structure and ground state.", "In an intermetallic compound, boride, carbide or silicide of a transition metal, the gap in r²SCAN can be too wide as well as too narrow."], "values": {"mean_charges_e": {"Cs": 0.76, "Rb": 0.78, "Au": -0.77}, "mean_basin_volumes_Å3": {"Cs": 35.4, "Rb": 27.1, "Au": 41.8}}, "structure": {"cell": {"a": 4.156, "c": 12.449}, "sites": [["Cs", "1a", 0, 0, 0], ["Rb", "2g", 0, 0, 0.338], ["Au", "1d", 0.5, 0.5, 0.5], ["Au", "2h", 0.5, 0.5, 0.1791]], "relaxed_in": "r²SCAN", "starting_structure": "a calculated one from the Alexandria database"}, "ground_state": {"method": "r²SCAN", "program": "our DFT code", "energy_above_hull_meV_per_atom": 19, "magnetic_order": "none"}, "run_times": {"this_property": ["Our DFT code, r²SCAN single point with Bader charges (6 atoms, 243 k-points): 11 s on 4 vCPUs (Intel Xeon)."]}}